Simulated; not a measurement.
{"step": "Sc(CH3C(O)CHC(CH2)O)(acac)* → Sc(acac)* + CH3C(O)CHC(CH2)O*", "abbreviations": {"acac": "acetylacetonate, C5H7O2"}, "face": "Al₃Sc(111)", "about": "Part of a network of reactions for the thermal atomic layer deposition of Al3Sc on itself. The slab was cut from the crystal at rev-vdW-DF2's lattice (a = 4.094 Å), and is 7.3 Å thick, with its lowest 50% of atoms held and Al and Sc outermost. In rev-vdW-DF2 it had the lowest surface energy of 9 endings of 5 low-index faces that aren't polar, each in its smallest cell, at chemical potentials midway between those of the film's equilibria with its two neighbouring solids. In rev-vdW-DF2's tests of this slab with Cl, CO and an adatom, a finer k-mesh than the energies' moved an energy of adsorption by up to 0.03 eV (2.3%), a wider cell (where the site was the same) by 0.04 eV (2.8%), and more held layers by 0.11 eV (7.6%), where the percentages are of those energies' mean size.", "method": "Plane-wave PAW DFT in our DFT code. rev-vdW-DF2 made the structures and vibrations, from starts that learned potentials proposed, and r²SCAN+rVV10, optB88-vdW and RPBE are single points on those structures. optB88-vdW is close kin to rev-vdW-DF2, so their agreement shows little, and RPBE has no dispersion, so it binds large fragments too weakly. A star marks what is adsorbed. Each fragment is alone in its cell on a clean face, where a film that grows is crowded and rough. Energies are electronic, with no zero-point energy unless they say so. The slab is Al84Sc28, with its lowest 56 atoms held, in a cell of 2.03 nm² by 27.5 Å, with a dipole correction. Its k-mesh is 2×2 shifted for structures and 2×2 shifted for energies, which are extrapolated from a Gaussian smearing of 0.2 eV. Each energy had a search for lower electronic states. rev-vdW-DF2's also tested for a magnet, and the other methods have spin only where it found one. Wavenumbers are with the slab held still, so by the reduced mass the stretch of a bond to one of its atoms is too low, by up to about half where that atom is much the lighter. Reactants and products are each at their lowest found, and apart, from runs that aren't among those timed here. Atoms count as bonded within 1.22 times the sum of their covalent radii plus 0.1 Å, and hollows of different stacking aren't told apart.", "search": "The learned potential PET-MAD began 32 scans, and refined the lowest, which it also tried at 24 other places. Another learned potential climbed from 32 copies of the lowest tops. DFT tried 1 of the lowest paths, and a lower one may exist. Moves between sites and conformers are taken to be faster than the step. One calculator jumped between all these structures, which is the likely cause of any warning on its trajectory's energy.", "known_errors": ["Against 15 barriers of small molecules on Ru, Rh, Ir and NiAl, derived from measurements (three are those of functionals that match molecular beams, one of them RPBE), the mean absolute error was 0.41 eV (46% of the mean size) in rev-vdW-DF2, 0.50 (55%) in r²SCAN+rVV10, 0.35 (39%) in optB88-vdW and 0.16 (18%) in RPBE. On average rev-vdW-DF2 put the 7 from the gas 0.56 eV (77%) too low, the 5 splittings on the surface 0.29 eV (31%) too low and the 3 recombinations 0.28 eV (22%) too high. In rev-vdW-DF2, 29 differences between them of over 0.2 eV (0.87 on average) were 58% off, and 86% had the right sign. So rev-vdW-DF2 missed our pass mark (0.2 eV and 25%, with differences under 50% off and 85% right in sign). RPBE met it. Trends between faces are barely tested. No measured case had a halogen, a precursor or a large ligand, or was on Mo or a silicide.", "In all 26 whole reactions that were checked against tabulated enthalpies (of metal halides, carbonyls and RuO₄), all four methods put the way from the gaseous precursor to the film too far uphill, by a mean 1.6 to 1.9 eV a molecule (47% to 57% of the mean size). Their spread doesn't show this error, and how it's shared among the steps is unknown.", "A random 162 steps were searched again on PET-MAD alone, about three times as hard and from another seed. In rev-vdW-DF2 its top was over 0.1 eV lower (about 14% of a typical barrier) in 24, and that much higher in 11. Only 10 of the lower ones were converged saddles that lead to the products, and those were at most 0.5 eV lower.", "As a test of the program alone, VASP made r²SCAN+rVV10 single points on the same structures for 1099 steps of smaller fragments without spin. Its barriers differed from our DFT code's by a mean 0.004 eV (0.6% of their mean size), and by at most 0.03."], "outcome": "The top is a saddle that was converged on DFT's forces, with a negative curvature along its mode. DFT relaxations from its two sides gave the structures before and after it. Those could stop at 0.05 eV/Å, so either may be a shelf and no true minimum.", "top_above_the_reactants_eV": {"rev-vdW-DF2": 2.04, "r²SCAN+rVV10": 2.1, "optB88-vdW": 2.08, "RPBE": 1.64, "range": "0.46 eV, 23% of their mean size (0.06 eV without RPBE)"}, "reaction_energy_eV": {"rev-vdW-DF2": 0.72, "r²SCAN+rVV10": 0.66, "optB88-vdW": 0.74, "RPBE": 0.25, "range": "0.49 eV, 83% of their mean size (0.08 eV without RPBE)", "signs": "agree"}, "rates": {"about": "By transition-state theory, at kT/h over the highest in free energy of the top and the two sides, with no tunnelling, diffusion or count of equivalent paths. Where two fragments meet, a constant is per site, and is to be multiplied by both coverages. The adsorbate's atoms vibrate harmonically on a rigid slab, with imaginary modes and those under 50 cm⁻¹ raised to that, which understates the entropy of what is loosely bound.", "°C": [200, 300, 400], "forward": {"rev-vdW-DF2_zero_point_change_to_the_top_eV": -0.01, "rev-vdW-DF2_prefactor_over_the_top_at_300_°C_per_s": "8.6e+12", "log10_rate_constant_per_s": {"rev-vdW-DF2": [-8.8, -5.0, -2.3], "r²SCAN+rVV10": [-9.3, -5.4, -2.7], "optB88-vdW": [-9.2, -5.3, -2.6], "RPBE": [-4.5, -1.5, 0.7], "range": [4.8, 3.9, 3.4], "range_without_RPBE": [0.5, 0.4, 0.4]}}, "backward": {"rev-vdW-DF2_zero_point_change_to_the_top_eV": -0.03, "rev-vdW-DF2_prefactor_over_the_top_at_300_°C_per_s": "1.8e+12", "log10_rate_constant_per_s": {"rev-vdW-DF2": [-1.5, 0.9, 2.6], "r²SCAN+rVV10": [-2.7, -0.1, 1.7], "optB88-vdW": [-1.7, 0.8, 2.5], "RPBE": [-2.3, 0.3, 2.1], "range": [1.2, 1.0, 0.9], "range_without_RPBE": [1.2, 1.0, 0.9]}}}, "in_rev-vdW-DF2": {"apart": {"Sc(CH3C(O)CHC(CH2)O)(acac)*": "Sc to 3 Al and 1 Sc; C to 1 Sc (×3); O to 1 Sc; C to 1 Al and 1 Sc; O to 1 Al and 1 Sc", "Sc(acac)*": "Sc to 3 Al and 1 Sc; O to 1 Sc", "CH3C(O)CHC(CH2)O*": "O to 2 Al and 1 Sc; O to 1 Al and 1 Sc"}, "along_the_path": {"before": {"eV_against_the_top_on_the_structures_mesh": -1.52, "parting_Sc1–O6_Å": 2.06, "bonded": "Sc to 3 Al and 1 Sc; C to 1 Al; C to 1 Sc (×3); O to 1 Al (×2); O to 1 Sc"}, "top": {"eV_against_the_top_on_the_structures_mesh": 0.0, "parting_Sc1–O6_Å": 2.99, "bonded": "Sc to 2 Al and 1 Sc; C to 1 Al; O to 1 Al (×2); C to 1 Sc; O to 1 Sc"}, "after": {"eV_against_the_top_on_the_structures_mesh": -1.04, "parting_Sc1–O6_Å": 4.93, "bonded": "Sc to 3 Al and 1 Sc; C to 1 Al; C to 1 Sc (×3); O to 1 Al and 1 Sc (×2); O to 1 Sc"}}, "at_the_top": {"bonds_to_the_slab_Å": {"Sc1–Al(s)": [2.65, 3.2], "Sc1–Sc(s)": [3.21], "C2–Al(s)": [2.21], "O6–Al(s)": [1.87], "C7–Sc(s)": [2.52], "O14–Al(s)": [1.87], "O28–Sc(s)": [2.28]}, "own_bonds_Å": {"C2–C5": 1.43, "C5–O6": 1.34, "C5–C7": 1.44, "C7–C9": 1.41, "C9–C10": 1.5, "C9–O14": 1.32, "C15–C19": 1.5, "Sc1–O20": 1.97, "C19–O20": 1.31, "C19–C21": 1.4, "C21–C23": 1.4, "C23–C24": 1.48, "Sc1–O28": 2.08, "C23–O28": 1.32}, "bader_charge_e": -1.34, "bader_charges_e": {"Sc1": 1.62, "C2": -0.45, "C5": 0.56, "O6": -1.35, "C7": -0.2, "C9": 0.62, "C10": 0.01, "O14": -1.35, "C15": 0.03, "C19": 0.67, "O20": -1.19, "C21": -0.03, "C23": 0.63, "C24": 0.0, "O28": -1.23}, "work_function_eV": {"clean": 4.43, "with_it": 3.56}, "d_band_centre_of_the_bonded_atoms_when_clean_eV": 1.96, "largest_move_of_a_slab_atom_Å": 0.44, "wavenumbers_cm-1": "96i 24 40 55 59 67 108 110 119 125 130 135 168 182 205 216 223 235 244 276 286 296 326 334 382 399 413 458 472 495 518 558 601 613 621 643 689 786 794 840 878 906 907 934 970 987 990 996 1007 1007 1018 1141 1170 1248 1260 1293 1310 1336 1339 1344 1352 1375 1388 1405 1410 1416 1417 1422 1452 1461 1519 2863 2890 2910 2940 2977 2988 3009 3033 3036 3049 3062 3092 3108", "structure_Å": "Sc1 0.00 0.00 2.14; C2 -5.17 -1.11 2.25; H3 -6.13 -0.87 2.72; H4 -4.73 -2.06 2.57; C5 -4.22 -0.04 2.14; O6 -2.95 -0.36 1.84; C7 -4.61 1.33 2.34; H8 -5.62 1.47 2.75; C9 -3.75 2.44 2.40; C10 -4.14 3.64 3.23; H11 -3.69 3.52 4.23; H12 -3.74 4.56 2.79; H13 -5.23 3.72 3.34; O14 -2.51 2.43 1.97; C15 -0.35 -0.33 6.42; H16 -0.95 0.58 6.57; H17 -0.70 -1.11 7.12; H18 0.69 -0.07 6.66; C19 -0.44 -0.78 5.00; O20 -0.05 0.09 4.10; C21 -0.92 -2.04 4.64; H22 -1.24 -2.68 5.46; C23 -1.03 -2.59 3.35; C24 -1.58 -3.96 3.19; H25 -0.86 -4.60 2.66; H26 -2.48 -3.93 2.54; H27 -1.84 -4.41 4.15; O28 -0.64 -1.97 2.25; Sc(s) -0.61 -2.31 -0.01; Al(s) -0.18 0.63 -0.43; Al(s) 2.07 -1.29 0.07; Al(s) -5.68 -1.38 0.13; Al(s) -2.72 -0.37 -0.01; Sc(s) -5.08 1.56 -0.13; Al(s) -2.21 2.50 0.12"}}, "notes": ["Whatever has over nine atoms other than H is in a wider cell than the rest. Each energy is taken against its own cell's clean slab."], "run_times": ["a search for a fragment's poses with the learned potential PET-MAD (140 atoms): 1,299 s on 16 vCPUs (AMD EPYC).", "a search for a step's saddles with the learned potential PET-MAD (140 atoms): 2,741 s on 16 vCPUs (AMD EPYC).", "rev-vdW-DF2 search for a saddle and its ends in our DFT code, with the learned potential PET-MAD choosing the steps, 2 runs (140 atoms): 718 to 1,189 s each on 16 vCPUs (AMD EPYC).", "rev-vdW-DF2 relaxation of a slab in our DFT code (112 atoms): 53 s on 16 vCPUs (AMD EPYC).", "rev-vdW-DF2 single point on a slab in our DFT code, with a search for lower electronic states, 3 runs (112 to 140 atoms): 47 to 541 s each on 16 vCPUs (AMD EPYC, Intel Xeon).", "r²SCAN+rVV10 single point on a slab in our DFT code, with a search for lower electronic states, 2 runs (112 to 140 atoms): 153 to 162 s each on 16 vCPUs (AMD EPYC).", "optB88-vdW single point on a slab in our DFT code, with a search for lower electronic states, 2 runs (112 to 140 atoms): 37 to 48 s each on 16 vCPUs (AMD EPYC).", "RPBE single point on a slab in our DFT code, with a search for lower electronic states, 2 runs (112 to 140 atoms): 37 to 52 s each on 16 vCPUs (AMD EPYC, Intel Xeon).", "searches for saddles and their ends with a learned potential, and not DFT (140 atoms): 51 s on one shared H100.", "rev-vdW-DF2 force constants of an adsorbate by finite differences in our DFT code, 5 runs (140 atoms): 738 to 2,168 s each on 16 vCPUs (AMD EPYC, Intel Xeon)."]}